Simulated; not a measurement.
{"formula": "Ba8NiAu2", "space_group": "C2/m", "property": "electric field gradients and quadrupole couplings", "method": {"name": "r²SCAN", "program": "our DFT code", "known_error": "These runs use our DFT code's usual PAW data, as the ground state did."}, "notes": ["The gradients are for atoms at rest. Vzz is the tensor's principal value of largest size. A coupling is the size of eQVzz/h, for the isotope's tabulated quadrupole moment Q (Stone, IAEA, INDC(NDS)-0833, 2021). A site's number counts its element's sites in the structure's order.", "Spin–orbit coupling is left out, which can move the gradients at and beside Au. In our tests it moved some heavy elements' by next to nothing, and Bi's in Bi₂Se₃ by over half.", "The gradients are those of the magnetic state, whose order, uneven filling of the orbitals or slight distortion can give a site a gradient or an asymmetry that the structure's symmetry forbids. Where it makes a site's atoms differ, the largest is given. An NQR line leaves out the hyperfine field of that order, which would split it.", "The remaining notes are on the crystal's structure and ground state.", "r²SCAN can give a metal moments that are too large, or that the real one lacks, and can choose the wrong order."], "caution": "Some of these results are doubtful; see the notes after them.", "structure": {"cell": {"a": 14.015, "b": 10.13, "c": 7.867, "beta": 108.15}, "sites": [["Ba", "4i", 0.1333, 0, 0.7579], ["Ba", "4i", 0.424, 0, 0.2387], ["Ba", "8j", 0.1432, 0.2035, 0.2508], ["Ni", "2a", 0, 0, 0], ["Au", "4i", 0.311, 0, 0.5486]], "relaxed_in": "r²SCAN", "starting_structure": "a guess, made by putting other elements into a known structure and scaling its cell"}, "values": {"sites": {"Ba1": {"Vzz_1e21_V_per_m2": -6.49, "asymmetry": 0.25, "isotope": "137Ba", "quadrupole_coupling_size_MHz": 37.0, "highest_NQR_line_MHz": 18.7}, "Ba2": {"Vzz_1e21_V_per_m2": -4.29, "asymmetry": 0.3, "isotope": "137Ba", "quadrupole_coupling_size_MHz": 24.5, "highest_NQR_line_MHz": 12.4}, "Ba3": {"Vzz_1e21_V_per_m2": 5.08, "asymmetry": 0.63, "isotope": "137Ba", "quadrupole_coupling_size_MHz": 29.0, "highest_NQR_line_MHz": 15.4}, "Ni": {"Vzz_1e21_V_per_m2": -2.22, "asymmetry": 0.4, "isotope": "61Ni", "quadrupole_coupling_size_MHz": 8.7, "highest_NQR_line_MHz": 4.46}, "Au": {"Vzz_1e21_V_per_m2": -7.74, "asymmetry": 0.31, "Vzz_axis": "at 76° to its shortest bond (to Ba)", "isotope": "197Au", "quadrupole_coupling_size_MHz": 102, "highest_NQR_line_MHz": 52.0}}}, "ground_state": {"method": "r²SCAN", "program": "our DFT code", "energy_above_hull_meV_per_atom": null, "magnetic_order": "ferromagnetic", "kind_of_order_is_decided_in_this_method": false}, "notes_on_the_results": {"notes": ["The gradient at Au is less sure than the known error says. Those of linear gold(I) were 11 to 38% too small, and those of square-planar gold(III) up to 1.9 mm/s off, most of all where the measured one is near zero.", "The gradient at Ni is less sure than the known error says. In our repeats of gradients over 0.3 × 10²¹ V/m² that passed our other checks, our DFT code's and VASP's sizes differed by over a quarter at 17 of 48 sites of Ni, against 4% of the sites of most other elements.", "At Ba1, Ba2, Ba3 and Ni, a coarser mesh of k-points may change the gradient by up to a quarter, or by 0.04 × 10²¹ V/m² where it is small.", "The remaining notes are on the crystal's structure and ground state.", "The magnetic order is undecided, since no order with opposed spins was tried.", "We don't give the energy above the hull, which is in doubt."]}, "run_times": {"this_property": ["Our DFT code, r²SCAN single point with electric field gradients (11 atoms, 392 k-points, spin-polarised): 16 min on 16 vCPUs (Intel Xeon).", "Our DFT code, r²SCAN single point with electric field gradients on a coarser k-mesh as a check (11 atoms, 175 k-points, spin-polarised): 2.4 min on 16 vCPUs (Intel Xeon).", "Together these used 4.9 vCPU-hours."]}}